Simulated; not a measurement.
{"formula": "Rb3BiO3", "space_group": "P2_13", "property": "Bader charges", "method": {"name": "r²SCAN, with Bader's analysis of the density", "program": "our DFT code", "known_error": "In our tests on over 100 crystals, our DFT code's and VASP's mean charges of an element differed by 0.01 e in the median, and by about 0.3 e at most, in perchlorates, where our DFT code's match a calculation with all the electrons."}, "notes": ["A Bader charge is not an oxidation state: in a salt it's usually smaller, and in an alloy it also counts how the atoms share the space.", "Our own script averages the atoms' charges, and gives any maximum of the density on a bond between two like atoms of a non-metal or metalloid to those atoms.", "The values leave out spin–orbit coupling."], "caution": "The crystal's structure or ground state is in some doubt; see the notes after the results.", "structure": {"cell": {"a": 8.784}, "sites": [["Rb", "4a", 0.0238, 0.0238, 0.0238], ["Rb", "4a", 0.2856, 0.2856, 0.2856], ["Rb", "4a", 0.7906, 0.7906, 0.7906], ["Bi", "4a", 0.5161, 0.5161, 0.5161], ["O", "12b", 0.0042, 0.214, 0.4405]], "relaxed_in": "r²SCAN", "starting_structure": "a calculated one from the Materials Project"}, "values": {"mean_charges_e": {"Rb": 0.82, "Bi": 1.47, "O": -1.31}, "mean_basin_volumes_Å3": {"Rb": 27.0, "Bi": 31.0, "O": 19.2}}, "ground_state": {"method": "r²SCAN", "program": "our DFT code", "energy_above_hull_meV_per_atom": 0, "magnetic_order": "none"}, "notes_on_the_results": {"notes": ["The remaining notes are on the crystal's structure and ground state.", "Learned potentials relaxed some other structures of this formula and put them higher, and DFT didn't calculate them, so one may still be lower.", "Without spin–orbit coupling, a wide gap in r²SCAN of an oxide of Bi is typically within about 10% of the measured edge of absorption."]}, "run_times": {"this_property": ["Our DFT code, r²SCAN single point with Bader charges (28 atoms, 54 k-points): 53 s on 4 vCPUs (AMD EPYC)."]}}